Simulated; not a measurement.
{"formula": "La6Mg23Sb", "space_group": "Fm-3m", "property": "electric field gradients and quadrupole couplings", "method": {"name": "r²SCAN", "program": "dft", "known_error": "In our tests on 74 crystals, 83 quadrupole couplings of various elements lay typically 10% from the measured ones, and within 25% four times in five, though small ones can be far off."}, "notes": ["Spin–orbit coupling is left out, which can move the gradients at and beside Sb. In our tests it moved some heavy elements' by next to nothing, and Bi's in Bi₂Se₃ by over half."], "caution": "Some of these results are doubtful; see the notes after them.", "structure": {"cell": {"a": 14.712}, "sites": [["La", "24e", 0.2832, 0, 0], ["Mg", "4a", 0, 0, 0], ["Mg", "24d", 0, 0.25, 0.25], ["Mg", "32f", 0.1239, 0.1239, 0.1239], ["Mg", "32f", 0.328, 0.328, 0.328], ["Sb", "4b", 0.5, 0.5, 0.5]], "relaxed_in": "r²SCAN", "starting_structure": "a measured one from the Crystallography Open Database"}, "values": {"sites": null}, "ground_state": {"method": "r²SCAN", "program": "dft", "energy_above_hull_meV_per_atom": 0, "magnetic_order": "none"}, "notes_on_the_results": {"notes": ["The gradients are for atoms at rest. Vzz is the tensor's principal value of largest size, in 10²¹ V/m², and η its asymmetry. C_Q is the size of eQVzz/h, for ¹³⁹La, which has spin 7/2 and Q = +206 mb (Stone, IAEA, INDC(NDS)-0833, 2021). A site's number counts its element's sites in the structure's order. None is given as a value, since a gradient at La didn't settle.", "The gradient at La didn't settle, since its Vzz of about +0.34 changes by 0.12 on a coarser mesh of k-points.", "Vzz at other sites: Mg1 0 by symmetry, Mg2 −0.26, Mg3 −0.24, Mg4 +0.21, Sb 0 by symmetry.", "At another element's site that isn't called unsure, a coarser mesh of k-points may change the gradient by up to a quarter, or by 0.04 × 10²¹ V/m² where it is small."]}, "run_times": {"this_property": ["r²SCAN single point with electric field gradients (30 atoms, 5×5×5 k-mesh): 9 s on 16 vCPUs (AMD EPYC).", "r²SCAN single point with electric field gradients (30 atoms, 4×4×4 k-mesh): 29 s on 4 vCPUs (AMD EPYC).", "Together these used 4.3 vCPU-minutes."]}}